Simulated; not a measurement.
{"formula": "Cs2KScAs2", "space_group": "Ibam", "property": "relaxed structure and formation energy", "method": {"name": "r²SCAN+rVV10", "program": "dft"}, "notes": ["A learned potential took the relaxation's first steps, and DFT finished it. No distortion of lower symmetry was looked for, except any that an order of spins or orbitals brings, so the crystal may be unstable against one.", "The hull is built from a list of measured and predicted phases of these elements, in the same method. Most of those were relaxed by a learned potential and then loosely by DFT, which in a few left the potential's cell as it was.", "In our tests the cohesive energies of 22 transition metals missed by 0.4 eV per atom on average, and a compound carries its elements' errors in proportion.", "Our list of phases has no other structure of this formula, so none was compared.", "The gap in r²SCAN+rVV10 is typically 20 to 30% too narrow, by our tests."], "structure": {"cell": {"a": 7.619, "b": 16.083, "c": 7.014}, "sites": [["Cs", "8j", 0.2665, 0.3176, 0], ["K", "4a", 0, 0, 0.25], ["Sc", "4b", 0.5, 0, 0.25], ["As", "8j", 0.1888, 0.5897, 0]], "relaxed_in": "r²SCAN+rVV10", "before_relaxation": {"source": "a guess, made by putting other elements into another crystal's structure, and relaxing or resizing it with learned potentials", "space_group": "Ibam", "cell": {"a": 7.787, "b": 16.296, "c": 7.069}, "sites": [["Cs", "8j", 0.2467, 0.3177, 0], ["K", "4a", 0, 0, 0.25], ["Sc", "4b", 0.5, 0, 0.25], ["As", "8j", 0.1886, 0.5878, 0]]}}, "values": {"formation_energy_eV_per_atom": -0.914, "energy_above_hull_meV_per_atom": 0, "cohesive_energy_eV_per_atom": 3.05, "band_gap_eV": 1.46, "gap_is_direct": true, "least_direct_gap_eV": 1.46, "density_g_per_cm3": 3.86, "volume_Å3_per_atom": 35.81, "magnetic_order": "none", "dimensions_of_bonding": 3, "is_polar": false, "nearest_neighbours_Å": {"Sc–As": 2.69, "K–As": 3.28, "Cs–As": 3.68}, "neighbours": {"Cs": "6 As (4 at 3.68 to 3.86 and 2 at 4.41 to 4.42 Å), 2 K at 3.85 Å, 2 Sc at 3.97 Å and 4 Cs (2 at 4.13 and 2 at 4.39 Å)", "K": "4 As at 3.28 Å [KAs₄, with angles of 88, 115 and 128°]", "Sc": "4 As at 2.69 Å and 2 Sc at 3.51 Å [ScAs₄ tetrahedron, angles 99 to 115°]", "As": "2 Sc at 2.69 Å (81° apart), 2 K at 3.28 Å and 6 Cs (4 at 3.68 to 3.86 and 2 at 4.41 to 4.42 Å)"}, "shortest_distances_of_other_pairs_Å": {"K–K": 3.51, "K–Sc": 3.81}, "lowest_mixture_of_other_formulas": [{"formula": "Cs3ScAs2", "space_group": "Ibam", "share_of_atoms": 0.667, "formation_energy_eV_per_atom": -0.873, "structure_is_from": "our own calculations"}, {"formula": "K3ScAs2", "space_group": "Ibam", "share_of_atoms": 0.333, "formation_energy_eV_per_atom": -0.876, "structure_is_by_analogy": true}], "energy_above_that_mixture_meV_per_atom": -40}, "notes_on_the_results": {"notes": ["Through its 4 As, Sc shares edges with 2 Sc. That count leaves out Cs and K.", "The formation energy is relative to bcc Cs, bcc K, hcp Sc (ferromagnetic in r²SCAN+rVV10, unlike the real metal; the moments lower that metal by about 40 meV per Sc atom) and grey As.", "No moments survive from a start with parallel spins.", "The band gap is direct, at Γ."], "on_the_method": {"known_error": "On compounds with a large volume per atom in our tests, it missed measured formation enthalpies by 0.06 eV per atom and volumes by 1.7% on average. Its competing phases and elements may have used any of our builds. Put on one zero, their energies agreed within 0.13 meV per atom in nine of ten, but about one magnetic run in fifty ended in another state."}}, "run_times": {"relaxation_and_ground_state": ["The learned potential PET-MAD, first guess at the structure, which DFT may not use (12 atoms): 28 s on 4 vCPUs (AMD EPYC).", "r²SCAN+rVV10 single point (12 atoms, 24 k-points, spin-polarised): 23 s on 4 vCPUs (Intel Xeon).", "r²SCAN+rVV10 relaxation (12 atoms, 24 k-points, 6 steps): 26 s on 4 vCPUs (Intel Xeon).", "r²SCAN+rVV10 relaxation (12 atoms, 96 k-points, 2 steps): 13 s on 16 vCPUs (Intel Xeon).", "r²SCAN+rVV10 single point with band energies (12 atoms, 24 k-points, bands at 30 k-points): 10 s on 16 vCPUs (Intel Xeon).", "r²SCAN+rVV10 single point with band energies (12 atoms, 24 k-points, bands at 4 k-points): 14 s on 4 vCPUs (Intel Xeon).", "Together these used 12 vCPU-minutes."]}}